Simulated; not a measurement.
{"formula": "C10H8N4S", "space_group": "P3_221", "property": "Bader charges", "method": {"name": "r²SCAN+rVV10, with Bader's analysis of the density", "program": "our DFT code", "known_error": "In our tests on over 100 crystals, our DFT code's and VASP's mean charges of an element differed by 0.01 e in the median, and by about 0.3 e at most, in perchlorates, where our DFT code's match a calculation with all the electrons."}, "notes": ["Sites are numbered by element in the order of the structure's list, and are given only where an element's atoms differ by 0.05 e or more.", "A Bader charge is not an oxidation state: in a salt it's usually smaller, and in an alloy it also counts how the atoms share the space.", "Our own script averages the atoms' charges, and gives any maximum of the density on a bond between two like atoms of a non-metal or metalloid to those atoms.", "The remaining notes are on the crystal's structure and ground state.", "In a crystal of molecules, the gap in r²SCAN+rVV10 was typically 35 to 45% narrower than by G₀W₀ in our tests."], "values": {"mean_charges_e": {"C": 0.39, "H": 0.13, "N": -1.33, "S": 0.36}, "charges_of_unlike_sites_e": {"C1": -0.26, "C2": 0.42, "C3": 1.05, "C4": 0.42, "C5": 0.31, "H1": 0.12, "H2": 0.09, "H3": 0.17, "H4": 0.16, "N1": -1.37, "N2": -1.28}, "mean_basin_volumes_Å3": {"C": 10.7, "H": 5.7, "N": 13.9, "S": 25.4}}, "structure": {"cell": {"a": 7.057, "c": 16.464}, "sites": [["C", "6c", 0.0492, 0.1368, 0.6115], ["C", "6c", 0.0788, 0.8408, 0.3652], ["C", "6c", 0.1535, 0.6622, 0.4803], ["C", "6c", 0.2067, 0.6019, 0.7607], ["C", "6c", 0.3314, 0.6898, 0.3665], ["H", "6c", 0.0402, 0.6746, 0.5211], ["H", "6c", 0.0351, 0.4811, 0.7583], ["H", "6c", 0.1484, 0.2609, 0.5674], ["H", "6c", 0.278, 0.6527, 0.9697], ["N", "6c", 0.1738, 0.7256, 0.401], ["N", "6c", 0.2857, 0.5872, 0.498], ["S", "3a", 0.1474, 0, "2/3"]], "relaxed_in": "r²SCAN+rVV10", "starting_structure": "a measured one from the Crystallography Open Database"}, "ground_state": {"method": "r²SCAN+rVV10", "program": "our DFT code", "energy_above_hull_meV_per_atom": 264, "magnetic_order": "none"}, "notes_on_the_results": {"notes": ["The remaining notes are on the crystal's structure and ground state.", "Its volume ends 7% smaller than in the measured structure from which it began. The calculation leaves out thermal and zero-point expansion."]}, "run_times": {"this_property": ["Our DFT code, r²SCAN+rVV10 single point with Bader charges (69 atoms, 81 k-points): 70 s on 16 vCPUs (Intel Xeon)."]}}